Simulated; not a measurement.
{"formula": "FrSb2Se4", "space_group": "P-1", "property": "electric field gradients and quadrupole couplings", "method": {"name": "r²SCAN+rVV10", "program": "dft", "known_error": "In our tests on 74 crystals, 83 quadrupole couplings of various elements lay typically 10% from the measured ones, and within 25% four times in five, though small ones can be far off."}, "notes": ["The gradients are for atoms at rest. Vzz is the tensor's principal value of largest size. A coupling is the size of eQVzz/h, for the isotope's tabulated quadrupole moment Q (Stone, IAEA, INDC(NDS)-0833, 2021). A site's number counts its element's sites in the structure's order.", "Spin–orbit coupling is left out, which can move the gradients at and beside Sb. In our tests it moved some heavy elements' by next to nothing, and Bi's in Bi₂Se₃ by over half.", "We haven't compared a gradient at Fr with measurement, so the known error doesn't cover it.", "The remaining notes are on the crystal's structure and ground state.", "Nearly all the compounds of Fr from which the hull is built are copies of like elements' compounds, so a missing competing phase is likelier than usual.", "The gap in r²SCAN+rVV10 is typically 20 to 30% too narrow, by our tests."], "caution": "Some of these results are doubtful; see the notes after them.", "structure": {"cell": {"a": 6.622, "b": 7.078, "c": 9.955, "alpha": 80.25, "beta": 87, "gamma": 74.89}, "sites": [["Fr", "2i", 0.1694, 0.1734, 0.0612], ["Sb", "2i", 0.1591, 0.1875, 0.5366], ["Sb", "2i", 0.4271, 0.5998, 0.6665], ["Se", "2i", 0.086, 0.4823, 0.7074], ["Se", "2i", 0.2125, 0.8463, 0.3976], ["Se", "2i", 0.3267, 0.9331, 0.758], ["Se", "2i", 0.4014, 0.5863, 0.0853]], "relaxed_in": "r²SCAN+rVV10", "starting_structure": "a guess, made by putting other elements into another crystal's structure, with its cell estimated from like compounds, by learned potentials and a fit to DFT's volumes"}, "values": {"sites": {"Fr": {"Vzz_1e21_V_per_m2": -11.8, "asymmetry": 0.28}, "Sb1": {"Vzz_1e21_V_per_m2": -20.7, "asymmetry": 0.16, "Vzz_axis": "at 22° to its shortest bond (to Se)", "isotope": "121Sb", "quadrupole_coupling_size_MHz": 271, "highest_NQR_line_MHz": 81.0}, "Sb2": {"Vzz_1e21_V_per_m2": -20.1, "asymmetry": 0.63, "Vzz_axis": "at 59° to its shortest bond (to Se)", "isotope": "121Sb", "quadrupole_coupling_size_MHz": 264, "highest_NQR_line_MHz": 74.3}, "Se1": {"Vzz_1e21_V_per_m2": 24.6, "asymmetry": 0.85}, "Se2": {"Vzz_1e21_V_per_m2": 25.4, "asymmetry": 0.57}, "Se3": {"Vzz_1e21_V_per_m2": -30.0, "asymmetry": 0.66}, "Se4": {"Vzz_1e21_V_per_m2": 51.1, "asymmetry": 0.85}}}, "ground_state": {"method": "r²SCAN+rVV10", "program": "dft", "energy_above_hull_meV_per_atom": 0, "magnetic_order": "none"}, "notes_on_the_results": {"notes": ["By Löwdin's projections, Sb1's p orbital along the axis of Vzz holds 0.95 electrons, and the two across it 0.79 each on average; Sb2's p orbital along the axis of Vzz holds 1.00 electrons, and the two across it 0.80 each on average. These counts move charge from anions to cations, so they compare only between sites with like neighbours, and to about 0.03 electron. In our tests such counts followed large changes of a gradient, but not always those of about 10%.", "Where the asymmetry is near 1, Vzz's sign and axis say little."]}, "run_times": {"this_property": ["r²SCAN+rVV10 single point with electric field gradients (14 atoms, 100 k-points): 44 s on 16 vCPUs (Intel Xeon).", "r²SCAN+rVV10 single point (14 atoms, 100 k-points): 56 s on 16 vCPUs (Intel Xeon).", "Together these used 27 vCPU-minutes."]}}